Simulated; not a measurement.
{"formula": "Ba5Au3", "space_group": "C2/m", "property": "orbital make-up of the electronic states", "method": {"name": "r²SCAN, with Löwdin's projections of the states", "program": "our DFT code", "known_error": "In our tests on 61 crystals, our DFT code and VASP agreed within 0.05 eV on a centre and 1 point on a share nine times in ten, but another choice of orbitals often changes a share by 10 to 60% of itself, and typically moves a centre by 0.1 eV, or by 0.3 for an early metal's d and 0.7 for a metal's p."}, "notes": ["Our DFT code projects the states on free atoms' orbitals, made orthogonal by Löwdin's method, and our own script averages over energy, so counts and shares are approximate.", "A shell's centre is the mean energy of the middle 80% of its filled states, over all its element's atoms, and its marks are the means around their 10% and 90% points. Its count includes its share of the bonds, so a formally empty shell has one too.", "Energies are from the Fermi level, and states are counted down to −12 eV, or −17 for Ba 5p. A shell may have gaps between its marks, so its centre is a mean and needn't be a level. Weight in a distant band can pull a mark far out, and the centre too.", "Densities of states are of both spins, and are converged to about 5%, except beside narrow peaks and in dips. Those at the Fermi level are averaged over about 0.1 eV, so beside a steep edge they take in its tail.", "The rest of the states lies in shells that aren't named, such as most elements' outer s, or in no orbital, as between the atoms. Most metals' empty p shells aren't projected on, so their neighbours' counts and shares take in part of that weight.", "The empty d shell of Ba is projected on for the shares, and not for the counts.", "The d shell of Ba is wide enough to take in part of the neighbours' states, so its weight at the Fermi level can be too high.", "These states are calculated without spin–orbit coupling, which would split Au 5d and Ba 5p."], "values": {"filled_shells": {"Ba 5p": {"electrons_per_atom": 6.0, "centre_eV": -14.55, "lower_mark_eV": -14.9, "upper_mark_eV": -14.3}, "Au 5d": {"electrons_per_atom": 9.8, "centre_eV": -4.67, "lower_mark_eV": -4.9, "upper_mark_eV": -4.4}}, "states_at_the_fermi_level_per_eV_per_atom": 0.9, "mean_states_per_eV_per_atom_in_ranges_from_the_fermi_level": {"−1.5 to 0 eV": 0.58, "−0.3 to 0 eV": 0.72, "0 to 0.3 eV": 1.23, "0 to 1.5 eV": 1.27}, "shares_at_the_fermi_level_percent": {"Ba 5d": 77, "Au 5d": 2, "the rest": 21}, "states_at_the_fermi_level_per_eV_per_atom_of_its_element": {"Ba 5d": 1.11, "Au 5d": 0.037}}, "structure": {"cell": {"a": 7.789, "b": 18.636, "c": 8.87, "beta": 102.81}, "sites": [["Ba", "4i", 0.2455, 0, 0.4765], ["Ba", "8j", 0.1901, 0.3048, 0.6986], ["Ba", "8j", 0.2327, 0.1076, 0.8842], ["Au", "4g", 0, 0.2476, 0], ["Au", "4h", 0, 0.1523, 0.5], ["Au", "4i", 0.4456, 0, 0.1917]], "relaxed_in": "r²SCAN", "starting_structure": "a calculated one from the Alexandria database"}, "ground_state": {"method": "r²SCAN", "program": "our DFT code", "energy_above_hull_meV_per_atom": 25, "magnetic_order": "none"}, "notes_on_the_results": {"notes": ["Within 1.5 eV of the Fermi level the density of states, per eV and atom and averaged over about 0.1 eV, is highest (1.41) at +0.85 eV. Unaveraged, it is under 0.002, as in a gap or a very light band, from about −3.28 to −1.33 eV."]}, "run_times": {"this_property": ["Our DFT code, r²SCAN single point with density of states, 2 runs (16 atoms, 100 k-points, 800-point k-mesh for the density of states): 92 s to 2.0 min each on 16 vCPUs (AMD EPYC).", "Of these, the runs added for the analysis of the shells (methods run: r²SCAN) used 25 vCPU-minutes.", "Of these, the runs added for the analysis of the Fermi level (methods run: r²SCAN) used 31 vCPU-minutes.", "A calculation may also rest on runs that weren't added for it."]}}